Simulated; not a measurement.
{"formula": "C12H18CdN10O10P2", "space_group": "P-1", "property": "effective masses", "method": {"name": "r²SCAN+rVV10 without spin–orbit coupling or phonons, as the bare bands' conductivity masses, averaged over each edge's carriers at 300 K", "program": "The DFT code and BoltzTraP2 26.3.1"}, "notes": ["A carrier's mass is the harmonic mean over directions.", "The distance to the next band is the least at one k-point, among the states within 0.1 eV of the edge.", "A density-of-states mass gives the effective density of states at 300 K, and can lie under the conductivity mass where a band isn't parabolic.", "Values are capped at 50 mₑ. A heavier mass is only rough, and the interpolation's noise can make it far too light.", "Coordinates of k are in the reciprocal axes of the conventional cell.", "The remaining notes are on the crystal's structure and ground state.", "In a crystal of molecules, the gap in r²SCAN+rVV10 was typically 35 to 45% narrower than by G₀W₀ in our tests."], "caution": "Some of these results are doubtful; see the notes after them.", "structure": {"cell": {"a": 6.809, "b": 9.15, "c": 9.431, "alpha": 100.31, "beta": 106.43, "gamma": 107.89}, "sites": [["Cd", "1a", 0, 0, 0], ["C", "2i", 0.2165, 0.6687, 0.3921], ["C", "2i", 0.2176, 0.4042, 0.4099], ["C", "2i", 0.2457, 0.8231, 0.461], ["C", "2i", 0.2494, 0.5675, 0.4836], ["C", "2i", 0.3108, 0.6261, 0.6437], ["C", "2i", 0.3398, 0.7825, 0.7075], ["P", "2i", 0.379, 0.249, 0.8884], ["O", "2i", 0.1387, 0.8283, 0.1087], ["O", "2i", 0.2489, 0.3564, 0.8907], ["O", "2i", 0.3031, 0.0991, 0.935], ["O", "2i", 0.3771, 0.1931, 0.7185], ["O", "2i", 0.369, 0.6531, 0.0076], ["N", "2i", 0.146, 0.194, 0.2387], ["N", "2i", 0.1588, 0.3438, 0.2573], ["N", "2i", 0.1941, 0.162, 0.3725], ["N", "2i", 0.24, 0.2932, 0.4824], ["N", "2i", 0.3063, 0.8753, 0.6153], ["H", "2i", 0.0006, 0.7482, 0.1057], ["H", "2i", 0.1703, 0.6266, 0.2684], ["H", "2i", 0.201, 0.767, 0.0518], ["H", "2i", 0.2228, 0.9085, 0.3981], ["H", "2i", 0.3292, 0.9932, 0.6634], ["H", "2i", 0.3254, 0.2505, 0.6413], ["H", "2i", 0.3354, 0.5512, 0.7184], ["H", "2i", 0.323, 0.5318, 0.967], ["H", "2i", 0.3912, 0.8377, 0.8303]], "relaxed_in": "r²SCAN+rVV10", "starting_structure": "a measured one from the Crystallography Open Database"}, "values": {"electron_mass_mₑ": 10, "electron_masses_by_direction_mₑ": {"at 25° from the normal to the bc plane": 5.1, "at 15° from b": 10, "normal to the ab plane": "over 50"}, "electron_density_of_states_mass_mₑ": 8.2, "effective_density_of_conduction_states_at_300_K_per_cm3": 5.9e+20, "conduction_bottom_at": "zone-boundary point k = (0.5, 0, −0.5)", "distance_to_the_next_conduction_band_eV": 0.17, "hole_mass_mₑ": 5.8, "hole_masses_by_direction_mₑ": {"at 13° from [110]": 3.0, "at 10° from [1−1−1]": 9.5, "at 12° from [101]": 13}, "hole_density_of_states_mass_mₑ": 4.9, "effective_density_of_valence_states_at_300_K_per_cm3": 2.8e+20, "valence_top_at": "zone-boundary point k = (0.5, −0.5, 0)", "distance_to_the_next_valence_band_eV": 0.09}, "ground_state": {"method": "r²SCAN+rVV10", "program": "dft", "energy_above_hull_meV_per_atom": 193, "magnetic_order": "none"}, "notes_on_the_results": {"notes": ["Electrons, whose edge lies at the zone-boundary point k = (0.5, 0, −0.5): 5.08 mₑ at 25° from the normal to the bc plane, 10.2 at 15° from b and 220 normal to the ab plane, with a harmonic mean of 10.0. Their density-of-states mass, with all bands and valleys, is 8.22 mₑ. At the edge's own wavevector, the next band lies 0.43 eV higher. Among the states within 0.1 eV of the edge, that vertical distance falls to about 0.17 eV.", "HSE06 puts the valence top at zone-boundary point k = (0.5, 0, 0), so the holes' masses may differ from these."], "on_the_method": {"known_error": "We have no test on crystals of molecules or on bands as narrow as its electrons' and holes', whose masses depend strongly on the functional, and whose real carriers often hop as small polarons."}}, "run_times": {"this_property": ["r²SCAN+rVV10 single point with band energies, 4 runs (53 atoms, 24 k-points): from 11 s (bands at 62 k-points) to 50 s (bands at 320 k-points) on 16 vCPUs, summing to 2.2 min.", "BoltzTraP2, band interpolation and Boltzmann transport (53 atoms, 9 bands, 317 irreducible k-points): 4 s on 4 vCPUs (Intel Xeon).", "Together these used 36 vCPU-minutes."]}}